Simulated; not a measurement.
{"formula": "NiRh5Ga4", "space_group": "P4/mmm", "property": "electric field gradients and quadrupole couplings", "method": {"name": "r²SCAN", "program": "our DFT code", "known_error": "In our tests on 74 crystals, none a known magnet or with a U, 83 quadrupole couplings lay typically 10% from the measured ones, but small ones can be far off, and in four salts with nearly degenerate d orbitals Fe's Mössbauer splittings were mostly 1.6 to 3 times too large."}, "notes": ["The gradients are for atoms at rest. Vzz is the tensor's principal value of largest size. A coupling is the size of eQVzz/h, for the isotope's tabulated quadrupole moment Q (Stone, IAEA, INDC(NDS)-0833, 2021). A site's number counts its element's sites in the structure's order.", "The gradient at Ni is less sure than the known error says. In our repeats of gradients over 0.3 × 10²¹ V/m² that passed our other checks, our DFT code's and VASP's sizes differed by over a quarter at 17 of 48 sites of Ni and 12 of 44 of Ir, against 4% of all others.", "The gradients are those of the magnetic state, whose order, uneven filling of the orbitals or slight distortion can give a site a gradient or an asymmetry that the structure's symmetry forbids. Where it makes a site's atoms differ, the largest is given. An NQR line leaves out the hyperfine field of that order, which would split it.", "The remaining notes are on the crystal's structure and ground state.", "r²SCAN can give a metal moments that are too large, or that the real one lacks, and can choose the wrong order."], "caution": "Some of these results are doubtful; see the notes after them.", "values": {"sites": {"Ni": {"Vzz_1e21_V_per_m2": -3.55, "asymmetry": 0.0, "isotope": "61Ni", "quadrupole_coupling_size_MHz": 13.9, "highest_NQR_line_MHz": 6.94}, "Rh1": {"Vzz_1e21_V_per_m2": -1.16, "asymmetry": 0.0}, "Rh2": {"Vzz_1e21_V_per_m2": -1.71, "asymmetry": 0.0}, "Rh3": {"Vzz_1e21_V_per_m2": -1.21, "asymmetry": 0.0}, "Ga1": {"Vzz_1e21_V_per_m2": -0.58, "asymmetry": 0.0, "Vzz_axis": "along c", "isotope": "69Ga", "quadrupole_coupling_size_MHz": 2.4, "highest_NQR_line_MHz": 1.2}, "Ga2": {"Vzz_1e21_V_per_m2": 0.08, "asymmetry": 0.0, "Vzz_axis": "along c", "isotope": "69Ga", "quadrupole_coupling_size_MHz": 0.318, "highest_NQR_line_MHz": 0.159}}}, "structure": {"cell": {"a": 2.997, "c": 14.822}, "sites": [["Ni", "1a", 0, 0, 0], ["Rh", "1d", 0.5, 0.5, 0.5], ["Rh", "2h", 0.5, 0.5, 0.0981], ["Rh", "2h", 0.5, 0.5, 0.2992], ["Ga", "2g", 0, 0, 0.1928], ["Ga", "2g", 0, 0, 0.3979]], "relaxed_in": "r²SCAN", "starting_structure": "a calculated one from the Alexandria database"}, "ground_state": {"method": "r²SCAN", "program": "our DFT code", "energy_above_hull_meV_per_atom": 38, "magnetic_order": "ferromagnetic", "kind_of_order_is_decided_in_this_method": false}, "notes_on_the_results": {"notes": ["By Löwdin's projections, Ga1's p orbital along the axis of Vzz holds 0.78 electrons, and the two across it 0.72 each on average; Ga2's p orbital along the axis of Vzz holds 0.72 electrons, and the two across it 0.72 each on average. These counts move charge from anions to cations, so they compare only between sites with like neighbours, and to about 0.03 electron. In our tests an imbalance of under 0.2 electron followed the gradient poorly.", "At Ni, Rh1, Rh2 and Rh3, a coarser mesh of k-points may change the gradient by up to a quarter, or by 0.04 × 10²¹ V/m² where it is small.", "The remaining notes are on the crystal's structure and ground state.", "The magnetic order is undecided, since the lowest states are too close to rank with confidence."]}, "run_times": {"this_property": ["Our DFT code, r²SCAN single point with electric field gradients, 2 runs (10 atoms, spin-polarised): 43 s (1,350 k-points) and 71 s (2,888 k-points) on 16 vCPUs (AMD EPYC).", "Our DFT code, r²SCAN single point (10 atoms, 784 k-points, spin-polarised): 39 s on 16 vCPUs (AMD EPYC).", "Together these used 41 vCPU-minutes."]}}